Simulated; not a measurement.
{"formula": "CsMo2O3(PO4)2", "space_group": "P2_1/c", "property": "Bader charges", "method": {"name": "r²SCAN+U (U = 2.7 eV on Mo), with Bader's analysis of the density", "program": "our DFT code", "known_error": "In our tests on over 100 crystals, our DFT code's and VASP's mean charges of an element differed by 0.01 e in the median, and by about 0.3 e at most, in perchlorates, where our DFT code's match a calculation with all the electrons."}, "notes": ["Sites are numbered by element in the order of the structure's list, and are given only where an element's atoms differ by 0.05 e or more.", "A Bader charge is not an oxidation state: in a salt it's usually smaller, and in an alloy it also counts how the atoms share the space.", "Our own script averages the atoms' charges, and gives any maximum of the density on a bond between two like atoms of a non-metal or metalloid to those atoms.", "The remaining notes are on the crystal's structure and ground state.", "The gap in r²SCAN+U may be too narrow, but a U on Mo or W can also open a gap in a crystal that is really a metal.", "r²SCAN+U can choose the wrong magnetic order, or give one to a crystal that really has none.", "A U can give moments to a compound with one d electron that really has none, as it does the metal SrVO₃, and VO₂, whose ions really pair."], "values": {"mean_charges_e": {"Cs": 0.94, "Mo": 2.8, "P": 3.91, "O": -1.3}, "charges_of_unlike_sites_e": {"Mo1": 2.85, "Mo2": 2.74, "O1": -0.85, "O2": -0.87, "O3": -1.44, "O4": -1.46, "O5": -0.85, "O6": -1.49, "O7": -1.45, "O8": -1.47, "O9": -1.48, "O10": -1.51, "O11": -1.46}, "mean_basin_volumes_Å3": {"Cs": 36.3, "Mo": 9.8, "P": 2.8, "O": 16.6}}, "structure": {"cell": {"a": 10.187, "b": 8.762, "c": 11.586, "beta": 104.15}, "sites": [["Cs", "4e", 0.0933, 0.232, 0.0726], ["Mo", "4e", 0.1977, 0.728, 0.2249], ["Mo", "4e", 0.382, 0.2424, 0.8867], ["P", "4e", 0.2954, 0.5844, 0.9888], ["P", "4e", 0.4781, 0.0788, 0.1655], ["O", "4e", 0.0504, 0.6381, 0.2258], ["O", "4e", 0.1594, 0.6138, 0.6381], ["O", "4e", 0.2086, 0.6718, 0.8797], ["O", "4e", 0.2174, 0.5972, 0.0874], ["O", "4e", 0.2346, 0.1566, 0.8214], ["O", "4e", 0.2948, 0.0855, 0.4602], ["O", "4e", 0.384, 0.6606, 0.2991], ["O", "4e", 0.3891, 0.1199, 0.25], ["O", "4e", 0.403, 0.124, 0.0401], ["O", "4e", 0.4347, 0.6525, 0.026], ["O", "4e", 0.4997, 0.5941, 0.6745]], "relaxed_in": "r²SCAN+U (U = 2.7 eV on Mo)", "starting_structure": "a measured one from the Crystallography Open Database"}, "ground_state": {"method": "r²SCAN+U", "program": "our DFT code", "energy_above_hull_meV_per_atom": 0, "magnetic_order": "antiferromagnetic"}, "notes_on_the_results": {"notes": ["The basins leave out 3% of the cell, where the density is under 0.001 electrons per bohr³."]}, "run_times": {"this_property": ["Our DFT code, r²SCAN+U single point with Bader charges (64 atoms, 48 k-points, spin-polarised): 7.1 min on 16 vCPUs (AMD EPYC)."]}}